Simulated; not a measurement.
{"formula": "CsTl2PBr6", "space_group": "R3m", "property": "orbital make-up of the electronic states", "method": {"name": "r²SCAN+rVV10, with Löwdin's projections of the states", "program": "our DFT code", "known_error": "In our tests on 61 crystals, our DFT code and VASP agreed within 0.05 eV on a centre and 1 point on a share nine times in ten, but another choice of orbitals often changes a share by 10 to 60% of itself, and typically moves a centre by 0.1 eV, or by 0.3 for an early metal's d and 0.7 for a metal's p."}, "notes": ["Our DFT code projects the states on free atoms' orbitals, made orthogonal by Löwdin's method, and our own script averages over energy, so counts and shares are approximate.", "A shell's centre is the mean energy of the middle 80% of its filled states, over all its element's atoms, and its marks are the means around their 10% and 90% points. Its count includes its share of the bonds, so a formally empty shell has one too.", "Energies are from the valence-band top, and states are counted down to −17 eV. A shell may have gaps between its marks, so its centre is a mean and needn't be a level. Weight in a distant band can pull a mark far out, and the centre too.", "The shares of the highest filled and the lowest empty state are means over any states that are degenerate with them. Those within 0.3 eV can differ, since a flatter band nearby can outweigh that state.", "The rest of the states lies in shells that aren't named, such as most elements' outer s, or in no orbital, as between the atoms. Most metals' empty p shells aren't projected on, so their neighbours' counts and shares take in part of that weight.", "The empty d shell of Cs isn't projected on, so the other atoms' shares take in part of that weight.", "These states are calculated without spin–orbit coupling, which would split Br 4p, Cs 5p and Tl 6p.", "The remaining notes are on the crystal's structure and ground state.", "Without spin–orbit coupling, the gap in r²SCAN+rVV10 of a halide of Tl or Pb is typically about 10% too narrow.", "With spin–orbit coupling a gap in r²SCAN+rVV10 is usually too narrow, so it needn't be nearer the real one than the gap without."], "caution": "The crystal's structure or ground state is in some doubt; see the notes after the results.", "values": {"filled_shells": {"Cs 5p": {"electrons_per_atom": 6.0, "centre_eV": -7.51, "lower_mark_eV": -7.6, "upper_mark_eV": -7.4}, "Tl 6s": {"electrons_per_atom": 1.9, "centre_eV": -4.01, "lower_mark_eV": -5.4, "upper_mark_eV": -0.9}, "Tl 6p": {"electrons_per_atom": 0.9, "centre_eV": null, "lower_mark_eV": null, "upper_mark_eV": -1.0}, "P 3p": {"electrons_per_atom": 2.5, "centre_eV": null, "lower_mark_eV": null, "upper_mark_eV": -2.9}, "Br 4p": {"electrons_per_atom": 5.3, "centre_eV": -2.03, "lower_mark_eV": -4.5, "upper_mark_eV": -0.9}}, "shares_within_0.3_eV_of_the_valence_band_top_percent": {"Br 4p": 71, "Tl 6s": 8, "Tl 6p": 3, "P 3p": 3, "the rest": 16}, "shares_within_0.3_eV_of_the_conduction_band_bottom_percent": {"P 3p": 43, "Br 4p": 25, "Tl 6p": 19, "Tl 6s": 1, "the rest": 11}, "shares_of_the_highest_filled_state_percent": {"Br 4p": 69, "Tl 6s": 12, "P 3p": 3, "Tl 6p": 2, "the rest": 14}, "shares_of_the_lowest_empty_state_percent": {"P 3p": 40, "Br 4p": 23, "Tl 6p": 21, "Tl 6s": 2, "the rest": 14}}, "structure": {"cell": {"a": 7.55, "c": 22.75}, "sites": [["Cs", "3a", 0, 0, 0], ["Tl", "3a", 0, 0, 0.2334], ["Tl", "3a", 0, 0, 0.7602], ["P", "3a", 0, 0, 0.4047], ["Br", "9b", 0.1682, 0.8318, 0.3277], ["Br", "9b", 0.1774, 0.8226, 0.1287]], "relaxed_in": "r²SCAN+rVV10", "starting_structure": "a calculated one from the Alexandria database"}, "ground_state": {"method": "r²SCAN+rVV10", "program": "our DFT code", "energy_above_hull_meV_per_atom": 92, "magnetic_order": "none"}, "notes_on_the_results": {"notes": ["Part of Tl 6p lies far down, among the s bands, which pull its lower mark down to −14.6 eV, and can pull its centre too, which comes out at −4.47 eV, so neither is given as a value.", "Part of P 3p lies far down, among the s bands, which pull its lower mark down to −12.3 eV, and can pull its centre too, which comes out at −4.92 eV, so neither is given as a value.", "The highest energy at which Cs 5p holds most of the states is −7.40 eV, and the next band begins 1.75 eV above that.", "The remaining notes are on the crystal's structure and ground state.", "The crystal's relaxation began in space group R3 with 10 atoms in the primitive cell, and ended within 0.03 Å of the higher symmetry of space group R3m.", "The crystal's strongest bonds, judged by their lengths, formed layers before its relaxation, and now form a three-dimensional network."]}, "run_times": {"this_property": ["Our DFT code, r²SCAN+rVV10 single point with density of states (10 atoms, 4×4×4 k-mesh, 9×9×9 k-mesh for the density of states): 65 s on 16 vCPUs (Intel Xeon)."]}}